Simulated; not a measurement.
{"formula": "Zr5S2", "space_group": "C2/c", "property": "Bader charges", "method": {"name": "r²SCAN, with Bader's analysis of the density", "program": "our DFT code", "known_error": "In our tests on over 100 crystals, our DFT code's and VASP's mean charges of an element differed by 0.01 e in the median, and by about 0.3 e at most, in perchlorates, where our DFT code's match a calculation with all the electrons."}, "notes": ["Sites are numbered by element in the order of the structure's list, and are given only where an element's atoms differ by 0.05 e or more.", "A Bader charge is not an oxidation state: in a salt it's usually smaller, and in an alloy it also counts how the atoms share the space.", "Our own script averages the atoms' charges, and gives any maximum of the density on a bond between two like atoms of a non-metal or metalloid to those atoms.", "Electrons between the atoms, as in an electride, count as an atom's unless the density has a maximum there."], "structure": {"cell": {"a": 13.926, "b": 6.188, "c": 6.437, "beta": 97.58}, "sites": [["Zr", "4e", 0, 0.0897, 0.25], ["Zr", "8f", 0.0956, 0.4144, 0.9296], ["Zr", "8f", 0.2155, 0.1172, 0.2802], ["S", "8f", 0.1052, 0.2065, 0.5881]], "relaxed_in": "r²SCAN", "starting_structure": "a calculated one from the Alexandria database"}, "values": {"mean_charges_e": {"Zr": 0.71, "S": -1.78}, "charges_of_unlike_sites_e": {"Zr1": 0.97, "Zr2": 0.68, "Zr3": 0.62}, "mean_basin_volumes_Å3": {"Zr": 19.2, "S": 20.7}}, "ground_state": {"method": "r²SCAN", "program": "our DFT code", "energy_above_hull_meV_per_atom": 58, "magnetic_order": "none"}, "run_times": {"this_property": ["Our DFT code, r²SCAN single point with Bader charges (14 atoms, 360 k-points): 23 s on 16 vCPUs (AMD EPYC)."]}}